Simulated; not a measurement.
{"material": "BeO with Mg on 41.7% of the cation sites, stress-free", "wanted": "its permittivity, stiffness and piezoelectric constants", "series": ["Wurtzites with 20 Mg on cation sites, in a cell of 48 formula units, stress-free: the host changes", "BeO with n Mg on cation sites, in a cell of 48 formula units, stress-free: the number n changes"], "method": "Plane-wave PAW DFT in our DFT code, at 0 K, in a neutral periodic cell of 48 formula units, Be28Mg20O48, with a smooth cutoff centred at 570 eV (510 in HSE06). Structures were searched with the learned potential PET-MAD, and relaxed on the forces of r²SCAN+rVV10. The cations are in one fixed quasi-random arrangement. The cell's a and c are relaxed, and it keeps its hexagonal shape. Values in r²SCAN, PBEsol, LDA and HSE06 are each relaxed again in that functional, on its own lattice. Gaps are between the last filled and the first empty level on four k-points that include Γ, after a search for lower electronic states. Optical permittivities and Born charges are by perturbation theory, on k-points that our DFT code refines. The ions' harmonic response, the stiffness and the Berry phases are by finite differences on the k-point (¼, ¼, ¼), and in HSE06 on those four points.", "definitions": "Permittivities are relative and at fixed strain, stiffnesses are at fixed field, and piezoelectric constants are the proper ones. All are those of one domain, with no part from moving walls, hopping defects or a change of phase. Axis 3 is c, from a cation to the anion that it bonds along c, and the tensors are averaged about it. d33f = e33/C33 and e31f = e31 − e33·C13/C33 are a clamped film's, kt² = e33²/(e33² + ε₀·ε33·C33), and the sound speed is the longitudinal one at open circuit. The effective polar frequency is that at which one vibration with all the Born charges' strength would give the ions' part of the permittivity. The shifts are means along axis 3, for a field or a strain along it, and linearity is tested only there. Coordinations are Hoppe's effective ones.", "known_errors": ["Mean errors of r²SCAN+rVV10 against measurements at room temperature, with marks that were set beforehand: undoped wurtzites' stiffness, 5% on 15 values (mark 10%); undoped wurtzites' piezoelectric constants, 17% on 6 values (mark 20%); undoped wurtzites' static permittivity, 8% on 5 values (mark 15%); d33 in wurtzite alloys other than AlScN, 57% on 4 values (mark 30%), which misses; their gain in d33, 37% on 6 changes with doping (mark 50%); wurtzites' optical permittivity, 12% on 11 values (mark 10%) and 37% on 5 changes with doping (mark 50%), which misses.", "Most alloys' measured values are films' or resonators', and laboratories differ by up to about half, so that error may not all be the method's. Strained films, GaN's piezoelectric constants and hosts other than AlN, GaN and ZnO weren't checked against measurements.", "Against denser k-meshes, in three alloys, the semilocal permittivities, stiffnesses and e33 moved by 0.2% at most, and the shears' e by under 2%.", "In 8 polar cells VASP, along our DFT code's patterns of shifts, differed on average by 12.6% in the ions' part of ε33, 1.2% in e33 and 0.3% in C33.", "In 12 nitride alloys, the standard deviation between two or three quasi-random arrangements was 0 to 8% in e33, 1 to 12% in d33f and 0 to 5% in ε33."], "doubts": ["Some of these results are doubtful; see the notes after them."], "phases": {"wurtzite": {"static_permittivity_33": {"r²SCAN+rVV10": 9.42, "r²SCAN": 9.78, "PBEsol": 9.8, "LDA": 9.32, "HSE06": 9.56}, "static_permittivity_11": {"r²SCAN+rVV10": 8.52, "r²SCAN": 9.6, "PBEsol": 8.81, "LDA": 8.31, "HSE06": 8.72}, "optical_permittivity_33": {"r²SCAN+rVV10": 2.95, "r²SCAN": 2.94, "PBEsol": 3.16, "LDA": 3.13, "HSE06": 2.88}, "optical_permittivity_11": {"r²SCAN+rVV10": 2.91, "r²SCAN": 2.9, "PBEsol": 3.12, "LDA": 3.08, "HSE06": 2.85}, "e33_C_per_m2": {"r²SCAN+rVV10": 2.01, "r²SCAN": 2.03, "PBEsol": 1.97, "LDA": 2.08, "HSE06": 2.04}, "e31_C_per_m2": {"r²SCAN+rVV10": -0.51, "r²SCAN": -0.16, "PBEsol": -0.5, "LDA": -0.49, "HSE06": -0.42}, "e15_C_per_m2": {"r²SCAN+rVV10": -0.18, "r²SCAN": -0.05, "PBEsol": -0.22, "LDA": -0.27, "HSE06": -0.1}, "d33_pm_per_V": {"r²SCAN+rVV10": 16.7, "r²SCAN": 17.3, "PBEsol": 17.0, "LDA": 17.1, "HSE06": 17.4}, "d31_pm_per_V": {"r²SCAN+rVV10": -7.0, "r²SCAN": -8.1, "PBEsol": -7.2, "LDA": -7.1, "HSE06": -7.6}, "d15_pm_per_V": {"r²SCAN+rVV10": -2.1, "r²SCAN": -0.5, "PBEsol": -2.8, "LDA": -3.2, "HSE06": -1.2}, "d33f_pm_per_V": {"r²SCAN+rVV10": 9.13, "r²SCAN": 9.37, "PBEsol": 9.36, "LDA": 9.37, "HSE06": 9.58}, "e31f_C_per_m2": {"r²SCAN+rVV10": -1.59, "r²SCAN": -1.16, "PBEsol": -1.55, "LDA": -1.62, "HSE06": -1.47}, "thickness_coupling_kt2_percent": {"r²SCAN+rVV10": 18.0, "r²SCAN": 18.0, "PBEsol": 17.5, "LDA": 19.1, "HSE06": 18.7}, "C33_GPa": {"r²SCAN+rVV10": 220, "r²SCAN": 217, "PBEsol": 211, "LDA": 222, "HSE06": 213}, "C11_GPa": {"r²SCAN+rVV10": 244, "r²SCAN": 180, "PBEsol": 230, "LDA": 244, "HSE06": 215}, "C12_GPa": {"r²SCAN+rVV10": 111, "r²SCAN": 68, "PBEsol": 106, "LDA": 115, "HSE06": 90}, "C13_GPa": {"r²SCAN+rVV10": 119, "r²SCAN": 107, "PBEsol": 112, "LDA": 121, "HSE06": 109}, "C44_GPa": {"r²SCAN+rVV10": 87, "r²SCAN": 86, "PBEsol": 80, "LDA": 85, "HSE06": 87}, "sound_speed_along_c_km_per_s": {"r²SCAN+rVV10": 9.49, "r²SCAN": 9.45, "PBEsol": 9.29, "LDA": 9.48, "HSE06": 9.39}, "gap_eV": {"r²SCAN+rVV10": 5.48, "r²SCAN": 5.43, "PBEsol": 4.63, "LDA": 4.95, "HSE06": 6.29}, "lattice_constants_A": {"r²SCAN+rVV10": [2.967, 4.58], "r²SCAN": [2.974, 4.588], "PBEsol": [2.975, 4.595], "LDA": [2.941, 4.547], "HSE06": [2.98, 4.571]}, "what_explains_them_in_r²SCAN+rVV10": {"c_over_a": 1.544, "mean_u": 0.3883, "least_and_most_buckling_of_a_column_A": [0.27, 0.74], "volume_per_cation_site_A3": 17.46, "density_g_per_cm3": 2.986, "by_element": {"Be": {"coordination": 3.8, "bond_A": 1.666, "bader_charge_e": 1.76, "born_charge_11_33_e": [1.82, 1.85], "shift_against_O_pm_per_MV_per_cm": 0.25, "shift_against_O_pm_per_percent_of_strain": 0.46}, "Mg": {"coordination": 4.0, "bond_A": 1.937, "bader_charge_e": 1.73, "born_charge_11_33_e": [1.87, 2.01], "shift_against_O_pm_per_MV_per_cm": 0.4, "shift_against_O_pm_per_percent_of_strain": 2.3}, "O": {"coordination": 3.2, "bond_A": 1.724, "bader_charge_e": -1.75, "born_charge_11_33_e": [-1.84, -1.92]}}, "largest_shear_stress_that_the_held_shape_leaves_GPa": 1.4, "effective_polar_frequency_11_33_per_cm": [496, 478], "ions'_part_of_the_permittivity_33": {"linear": 6.47, "between fields of ±1 MV/cm": 6.47}, "with_the_ions_clamped": {"e33_C_per_m2": -0.29, "C33_GPa": 369}, "ions'_part_of_e33_C_per_m2": {"linear": 2.3, "between strains of ±0.5%": 2.3}}}}, "changes": {"from": "BeO, stress-free", "the wurtzite phase's static permittivity along c": {"r²SCAN+rVV10": 1.99, "r²SCAN": 2.28, "PBEsol": 2.14, "LDA": 2.01, "HSE06": 2.11, "methods_agree_on_the_sign": "yes"}, "the wurtzite phase's e33, in C/m²": {"r²SCAN+rVV10": 1.73, "r²SCAN": 1.8, "PBEsol": 1.6, "LDA": 1.63, "HSE06": 1.79, "methods_agree_on_the_sign": "yes"}, "the wurtzite phase's d33 with its plane clamped, in pm/V": {"r²SCAN+rVV10": 8.57, "r²SCAN": 8.9, "PBEsol": 8.58, "LDA": 8.48, "HSE06": 9.07, "methods_agree_on_the_sign": "yes"}, "the wurtzite phase's thickness coupling kt², in %": {"r²SCAN+rVV10": 17.8, "r²SCAN": 17.8, "PBEsol": 17.1, "LDA": 18.5, "HSE06": 18.5, "methods_agree_on_the_sign": "yes"}, "the wurtzite phase's C33, in GPa": {"r²SCAN+rVV10": -286, "r²SCAN": -284, "PBEsol": -264, "LDA": -284, "HSE06": -289, "methods_agree_on_the_sign": "yes"}}, "r²SCAN+rVV10_structure_of_the_wurtzite_phase": {"cell_A": [[8.9, 0.0, 0.0], [0.0, 10.277, 0.0], [0.0, 0.0, 9.161]], "fractional_positions": {"Be": "0.0005 0.0066 0.9815; 0.1713 0.2404 0.9921; 0.9898 0.0167 0.5030; 0.1431 0.2593 0.5127; 0.9956 0.1724 0.7516; 0.1568 0.4082 0.7538; 0.9868 0.6667 0.2657; 0.1050 0.9030 0.2626; 0.9902 0.4865 0.5205; 0.9931 0.6728 0.7529; 0.1583 0.9211 0.7493; 0.3446 0.1808 0.2612; 0.5072 0.4129 0.2614; 0.5238 0.2513 0.5083; 0.5013 0.7558 0.0012; 0.5269 0.9281 0.2543; 0.5003 0.9047 0.7526; 0.8342 0.2501 0.9883; 0.6864 0.0088 0.5065; 0.8367 0.2508 0.5184; 0.6817 0.1662 0.7450; 0.8316 0.4165 0.7533; 0.6595 0.4944 0.9976; 0.8317 0.9152 0.2602; 0.6851 0.4930 0.5143; 0.8337 0.7036 0.5224; 0.6751 0.6663 0.7612; 0.8461 0.9264 0.7378", "Mg": "0.0071 0.1534 0.2445; 0.1582 0.4080 0.2463; 0.9900 0.4930 0.9823; 0.1527 0.7655 0.0004; 0.1443 0.7622 0.4978; 0.3344 0.0041 0.0158; 0.5047 0.2547 0.9958; 0.3396 0.0049 0.4598; 0.3289 0.1573 0.7218; 0.5094 0.4168 0.7307; 0.3363 0.4971 0.0046; 0.3341 0.6814 0.2477; 0.3285 0.4901 0.4858; 0.5269 0.7591 0.5041; 0.3297 0.6743 0.7461; 0.6787 0.9975 0.9760; 0.6702 0.1606 0.2530; 0.8290 0.4167 0.2570; 0.8330 0.7588 0.9991; 0.6681 0.6655 0.2413", "O": "0.9920 0.9804 0.1685; 0.1896 0.2327 0.1774; 0.9944 0.1754 0.4566; 0.1328 0.4078 0.4551; 0.0031 0.0085 0.6829; 0.1414 0.2566 0.6893; 0.0003 0.1681 0.9365; 0.1652 0.3940 0.9404; 0.9955 0.5240 0.1923; 0.1395 0.7589 0.2202; 0.9803 0.6448 0.4505; 0.1340 0.9405 0.4236; 0.9962 0.4961 0.7051; 0.1387 0.7637 0.7085; 0.9957 0.6657 0.9233; 0.1539 0.9388 0.9270; 0.3746 0.0222 0.2260; 0.4920 0.2631 0.2098; 0.3327 0.1982 0.4537; 0.5319 0.4102 0.4580; 0.3356 0.9663 0.6840; 0.5260 0.2346 0.6843; 0.3228 0.1741 0.9325; 0.5157 0.4286 0.9365; 0.3503 0.4934 0.2281; 0.5058 0.7793 0.1858; 0.3361 0.6803 0.4627; 0.5425 0.9326 0.4330; 0.3084 0.4877 0.7027; 0.5289 0.7512 0.7103; 0.3426 0.6814 0.9693; 0.5001 0.9029 0.9289; 0.6841 0.9827 0.1874; 0.8403 0.2497 0.1664; 0.6797 0.1718 0.4619; 0.8350 0.4085 0.4688; 0.6815 0.0002 0.6934; 0.8371 0.2507 0.6971; 0.6859 0.1744 0.9259; 0.8100 0.4069 0.9324; 0.6469 0.4884 0.1804; 0.8494 0.7600 0.2119; 0.6883 0.6440 0.4512; 0.8404 0.9458 0.4361; 0.6923 0.5127 0.6923; 0.8347 0.7459 0.6910; 0.6557 0.6597 0.9488; 0.8617 0.9254 0.9120"}}, "notes_on_the_results": {"doubts": ["The wurtzite phase's softest strain has a modulus of 68 GPa in r²SCAN+rVV10, 18 GPa in r²SCAN, 64 GPa in PBEsol, 69 GPa in LDA and 59 GPa in HSE06, so the constants d that involve it are uncertain."]}, "run_times": ["one phase's search with PET-MAD, and its r²SCAN+rVV10 relaxations in our DFT code, 2 runs (96 atoms): 99 to 130 s each on 8 vCPUs (AMD EPYC).", "r²SCAN+rVV10 relaxations and responses to fields and strains, for 1 phase, in our DFT code (96 atoms): 711 s on 16 vCPUs (Intel Xeon).", "the phases relaxed again in r²SCAN, in our DFT code, with steps from PET-MAD (96 atoms): 48 s on 8 vCPUs (AMD EPYC).", "r²SCAN relaxations and responses to fields and strains, for 1 phase, in our DFT code (96 atoms): 374 s on 16 vCPUs (AMD EPYC).", "the phases relaxed again in PBEsol, in our DFT code, with steps from PET-MAD (96 atoms): 32 s on 8 vCPUs (AMD EPYC).", "PBEsol relaxations and responses to fields and strains, for 1 phase, in our DFT code (96 atoms): 281 s on 16 vCPUs (AMD EPYC).", "the phases relaxed again in LDA, in our DFT code, with steps from PET-MAD (96 atoms): 33 s on 8 vCPUs (AMD EPYC).", "LDA relaxations and responses to fields and strains, for 1 phase, in our DFT code (96 atoms): 744 s on 16 vCPUs (Intel Xeon).", "HSE06 relaxations and responses to fields and strains, for 1 phase, in our DFT code (96 atoms): 119 s on one H100."]}